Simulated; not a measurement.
{"formula": "Ba4UTi3O12", "space_group": "I4/mmm", "property": "orbital make-up of the electronic states", "method": {"name": "r²SCAN+U (U = 1 eV on uranium and 1.4 eV on Ti), with Löwdin's projections of the states", "program": "dft", "known_error": "We haven't tested it with a U on an f shell, and without a U another choice of orbitals often changes a share by 10 to 60% of itself, and typically moves a centre by 0.1 eV, or by 0.3 for an early metal's d and 0.7 for a metal's p."}, "notes": ["The DFT code projects the states on free atoms' orbitals, made orthogonal by Löwdin's method, and our own script averages over energy, so counts and shares are approximate.", "A shell's centre is the mean energy of the middle 80% of its filled states, over all its element's atoms, and its marks are the means around their 10% and 90% points. Its count includes its share of the bonds, so a formally empty shell has one too.", "What a shell has below the lowest energy that is counted, as in the 2s bands of N, O and F, is left out, so its count can be short.", "Energies are from the valence-band top, and states are counted down to −12 eV, or −17 for Ba 5p. A shell may have gaps between its marks, so its centre is a mean and needn't be a level. Weight in a distant band can pull a mark far out, and the centre too.", "The U lowers the filled states of the shell that it acts on and raises the empty ones, so these figures depend on its size.", "In reality the 5f states of U are much changed by spin–orbit coupling and by correlation, which are left out, so their figures are only a rough guide.", "The shares of the highest filled and the lowest empty state are means over any states that are degenerate with them. Those within 0.3 eV can differ, since a flatter band nearby can outweigh that state.", "The rest of the states lies in shells that aren't named, such as most elements' outer s, or in no orbital, as between the atoms. Most metals' empty p shells aren't projected on, so their neighbours' counts and shares take in part of that weight.", "The empty d shell of Ba is projected on for the shares, and not for the counts.", "The d shells of Ba and U are wide enough to take in part of the neighbours' states, so their weight in the filled states can be too high.", "These states are calculated without spin–orbit coupling, which would split Ba 5p.", "The remaining notes are on the crystal's structure and ground state.", "The ground state's moments on uranium are the spins alone, without the orbital moments that spin–orbit coupling brings. The real moments on uranium, and their order, may be quite different, or they may vanish.", "In our tests on oxides, the gap in r²SCAN with a U missed measured ones by 0.5 eV on average, and was about as often too wide as too narrow.", "r²SCAN+U can choose the wrong magnetic order, or give one to a crystal that really has none.", "With a U, an order of the d orbitals can distort a crystal far more than it really does."], "caution": "The crystal's structure or ground state is in some doubt; see the notes after the results.", "structure": {"cell": {"a": 8.251, "c": 8.175}, "sites": [["Ba", "8f", 0.25, 0.25, 0.25], ["U", "2a", 0, 0, 0], ["Ti", "2b", 0, 0, 0.5], ["Ti", "4c", 0, 0.5, 0], ["O", "4d", 0, 0.5, 0.25], ["O", "4e", 0, 0, 0.2598], ["O", "8i", 0.2572, 0, 0], ["O", "8j", 0.2389, 0.5, 0]], "relaxed_in": "r²SCAN+U (U = 1 eV on uranium and 1.4 eV on Ti)", "starting_structure": "a calculated one from the Alexandria database"}, "values": {"filled_shells": {"Ba 5p": {"electrons_per_atom": 5.9, "centre_eV": -12.99, "lower_mark_eV": -13.4, "upper_mark_eV": -11.7}, "U 6d": {"electrons_per_atom": 1.6, "centre_eV": -5.88, "lower_mark_eV": -6.8, "upper_mark_eV": -4.5}, "U 5f": {"electrons_per_atom": 2.6, "centre_eV": -3.56, "lower_mark_eV": -5.4, "upper_mark_eV": -1.8}, "Ti 3d": {"electrons_per_atom": 2.0, "centre_eV": -4.6, "lower_mark_eV": -6.1, "upper_mark_eV": -0.9}, "O 2p": {"electrons_per_atom": 4.9, "centre_eV": -4.4, "lower_mark_eV": -6.1, "upper_mark_eV": -2.8}}, "shares_within_0.3_eV_of_the_valence_band_top_percent": {"Ti 3d": 81, "O 2p": 14, "U 5f": 2, "Ba 5d": 2, "the rest": 1}, "shares_within_0.3_eV_of_the_conduction_band_bottom_percent": {"Ti 3d": 69, "U 5f": 20, "O 2p": 5, "Ba 5d": 3, "U 6d": 3, "the rest": 1}, "shares_of_the_highest_filled_state_percent": {"Ti 3d": 78, "O 2p": 18, "Ba 5d": 2, "the rest": 2}, "shares_of_the_lowest_empty_state_percent": {"Ti 3d": 85, "U 6d": 7, "Ba 5d": 6, "O 2p": 2}}, "ground_state": {"method": "r²SCAN+U", "program": "dft", "energy_above_hull_meV_per_atom": 30, "magnetic_order": "antiferromagnetic"}, "notes_on_the_results": {"notes": ["The highest energy at which Ba 5p holds most of the states is −12.64 eV, and the next band begins 5.40 eV above that.", "The remaining notes are on the crystal's structure and ground state.", "The crystal's relaxation began in space group Im-3m with 20 atoms in the primitive cell, and didn't keep that symmetry.", "The electrons with a U may settle in several states, and this is the lowest that a search found in this cell."]}, "run_times": {"this_property": ["r²SCAN+U single point with density of states, 2 runs (40 atoms, 4×4×4 k-mesh, 7×7×7 k-mesh for the density of states, spin-polarised): 82 s to 2.0 min each on 16 vCPUs (Intel Xeon).", "Of these, the runs added for the analysis of the shells (methods run: r²SCAN+U) used 22 vCPU-minutes.", "Of these, the runs added for the analysis of the band edges (methods run: r²SCAN+U) used 33 vCPU-minutes.", "A calculation may also rest on runs that weren't added for it."]}}